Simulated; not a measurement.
{"formula": "SrCaZnP2", "space_group": "Cmc2_1", "property": "lattice thermal conductivity", "of": {"temperature_K": 600}, "method": {"name": "the phonons' Boltzmann equation with three-phonon, four-phonon and isotope scattering, and wave-like tunnelling between branches, on forces from r²SCAN", "program": "The DFT code, phono3py 4.13 and FourPhonon 1.3, with our own scripts for the force constants", "known_error": "In our test of r²SCAN near 300 K on 7 crystals with such strongly damped phonons, it was typically a factor of 1.4 from the measured value, and mostly too low."}, "notes": ["The crystal is taken as perfectly ordered, and any mixing of its elements on one kind of site, as in a solid solution, would usually lower the conductivity, and greatly if their masses differ widely.", "The conductivity is a mean over directions, for the perfect lattice as it is at 0 K, whether or not that survives to this temperature.", "The force constants were fitted to the forces in 142 randomly displaced supercells, with Born charges found by perturbation theory with r²SCAN.", "The strongest bonds set the cubic forces' share, which says little of a loosely held atom.", "The carriers' medians are weighted by the heat that each mode carries, and that of the free path needn't be the product of the other two. These medians follow whichever modes still carry the heat, so more scattering can raise them.", "Branches are counted from the lowest at each wavevector.", "The phonons' mesh has 810 wavevectors, and a listed mode's share of the heat is that of all its equivalent wavevectors together. The modes nearest Γ also stand for the longer waves that the mesh misses, so their shares, and those of the lowest frequencies, depend on the mesh.", "Tunnelling between branches is in the conductivity, and is left out of the shares of the heat and of the medians.", "An element's sites are numbered in the order in which the structure lists them.", "Wavevectors q are in the reciprocal axes of the conventional cell. After ≡ comes the shortest equivalent one.", "The remaining notes are on the crystal's structure and ground state.", "The gap in r²SCAN is typically 20 to 30% too narrow, by our tests."], "caution": "Some of these results are doubtful; see the notes after them.", "values": {"conductivity_W_per_m_K": 1.6, "conductivity_by_axis_W_per_m_K": {"a": 2.2, "b": 1.2, "c": 1.5}, "isotopically_pure_conductivity_W_per_m_K": 1.6, "conductivity_in_100_nm_grains_W_per_m_K": 1.3, "conductivity_by_axis_within_one_100_nm_grain_W_per_m_K": {"a": 1.7, "b": 0.99, "c": 1.2}, "frequency_below_which_heat_is_carried_in_100_nm_grains_cm-1": {"50%": 57, "90%": 174}, "percent_of_heat_by_the_lowest_three_branches_in_100_nm_grains": 73, "lattice_thermal_diffusivity_mm2_per_s": 0.93, "isochoric_heat_capacity_MJ_per_m3_K": 1.74, "heat_carriers": {"median_free_path_nm": 17, "median_speed_km_per_s": 2.8, "median_lifetime_ps": 5.3, "percent_of_heat_capacity_that_carries_half_the_heat": 0.66}, "frequency_below_which_heat_is_carried_cm-1": {"50%": 52, "90%": 141}, "percent_of_heat_by_frequency_cm-1": {"0 to 40": 34, "40 to 60": 27, "60 to 80": 17, "80 to 100": 7, "100 to 120": 3, "120 to 140": 2, "140 to 160": 1, "160 to 180": 2, "180 to 200": 2, "over 200": 5}, "percent_of_heat_by_branch": {"1": 24, "2": 25, "3": 30, "4": 3, "5": 2, "6": 1, "7 to 30": 14}, "modes_that_carry_the_most_heat": [{"branch": 3, "at": "q = (1/15, 0, 0)", "equivalent_wavevectors": 2, "frequency_cm-1": 31, "speed_km_per_s": 5.8, "lifetime_ps": 28, "percent_of_heat": 4.8}, {"branch": 3, "at": "q = (1/15, 0, 1/9)", "equivalent_wavevectors": 4, "frequency_cm-1": 41, "speed_km_per_s": 5.3, "lifetime_ps": 12, "percent_of_heat": 3.1}, {"branch": 3, "at": "q = (0, 0, 1/9)", "equivalent_wavevectors": 2, "frequency_cm-1": 23, "speed_km_per_s": 4.1, "lifetime_ps": 36, "percent_of_heat": 3.0}, {"branch": 3, "at": "q = (1/15, 1/3, 1/9)", "equivalent_wavevectors": 8, "frequency_cm-1": 56, "speed_km_per_s": 5.2, "lifetime_ps": 5.5, "percent_of_heat": 2.7}, {"branch": 3, "at": "q = (0, 1/3, 1/9)", "equivalent_wavevectors": 4, "frequency_cm-1": 45, "speed_km_per_s": 4.9, "lifetime_ps": 9.0, "percent_of_heat": 2.4}, {"branch": 3, "at": "q = (1/15, 1/3, 0)", "equivalent_wavevectors": 4, "frequency_cm-1": 50, "speed_km_per_s": 5.5, "lifetime_ps": 6.0, "percent_of_heat": 1.9}, {"branch": 3, "at": "q = (0, 1/3, 0)", "equivalent_wavevectors": 2, "frequency_cm-1": 36, "speed_km_per_s": 5.1, "lifetime_ps": 10, "percent_of_heat": 1.9}, {"branch": 2, "at": "q = (1/15, 1/3, 1/9)", "equivalent_wavevectors": 8, "frequency_cm-1": 33, "speed_km_per_s": 3.1, "lifetime_ps": 10, "percent_of_heat": 1.8}], "heat_capacity_weighted_anharmonic_linewidth_percent_of_frequency": 4.6, "cubic_forces_at_classical_thermal_displacements_percent_of_harmonic": 25, "four_phonon_percent_of_heat_carrying_phonons_scattering": 10, "tunnelling_percent_of_conductivity": 14}, "structure": {"cell": {"a": 4.147, "b": 16.181, "c": 6.949}, "sites": [["Sr", "4a", 0, 0.203, 0], ["Ca", "4a", 0, 0.028, 0.3146], ["Zn", "4a", 0, 0.4083, 0.1597], ["P", "4a", 0, 0.1625, 0.5717], ["P", "4a", 0, 0.4419, 0.5216]], "relaxed_in": "r²SCAN", "starting_structure": "a calculated one from the Open Quantum Materials Database"}, "ground_state": {"method": "r²SCAN", "program": "dft", "energy_above_hull_meV_per_atom": 0, "magnetic_order": "none"}, "notes_on_the_results": {"notes": ["The conductivity would be 11% higher without four-phonon scattering, and unchanged in the relaxation-time approximation.", "Our own correction for the longest sound waves, which phono3py's mesh samples poorly, gives 12% of the conductivity.", "The grains' walls are taken to scatter every phonon. The conductivity in grains includes 0.23 W/(m K) of tunnelling, which was calculated again with the walls' scattering added to the modes' widths. The values by axis within one grain include tunnelling.", "Tunnelling isn't calculated again for the mean values without four-phonon scattering and with one isotope of each element, but is held at 0.23 W/(m K).", "By the fitted force constants, the lowest optical mode at Γ is 87 cm⁻¹, with 60% of its kinetic energy on Sr and 34% on Zn; and the lowest mode of the waves that double the cell, at q = (1, 0, 1/2) ≡ (0, 1, 1/2), is 46 cm⁻¹, with 56% of its kinetic energy on Sr, 21% on Zn and 16% on P (13% on P1). A mode can be low because its atoms are heavy, so these shares needn't show which atom is held most loosely.", "At 600 K its phonons are strongly damped. Heat then also shifts their frequencies, which is left out, and can change the value by a third or more.", "A separate calculation of its harmonic spectrum, by frozen waves, found no imaginary mode at its own wavevectors."]}, "run_times": {"this_property": ["Drawing of randomly displaced supercells: 2 s on 4 vCPUs (Intel Xeon).", "r²SCAN single point, 96 runs: from 7 s (40 atoms, 2×2×2 k-mesh) to 38 s (50 atoms, 3×3×3 k-mesh) on 16 vCPUs, summing to 22 min.", "r²SCAN single point, 50 runs: from 14 s (30 atoms, 2×2×2 k-mesh) to 32 s (30 atoms, 12 k-points) on 4 vCPUs (AMD EPYC), summing to 18 min.", "r²SCAN DFPT permittivity and Born charges with their ground state (10 atoms, 135 k-points, 288-point k-mesh for the density and further k-points of its own for the field's response): 59 s on 16 vCPUs (AMD EPYC).", "phono3py and FourPhonon, phonon Boltzmann transport with three-phonon scattering and randomly sampled four-phonon processes, after a fit of force constants to given forces (10 atoms, 810 three-phonon q-points): 4.0 min on 16 vCPUs (Intel Xeon).", "Together these used 8.4 vCPU-hours."]}}